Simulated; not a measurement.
{"formula": "MgB9N", "space_group": "R-3m", "property": "Bader charges", "method": {"name": "r²SCAN, with Bader's analysis of the density", "program": "our DFT code", "known_error": "In our tests on over 100 crystals, our DFT code's and VASP's mean charges of an element differed by 0.01 e in the median, and by about 0.3 e at most, in perchlorates, where our DFT code's match a calculation with all the electrons."}, "notes": ["Sites are numbered by element in the order of the structure's list, and are given only where an element's atoms differ by 0.05 e or more.", "A Bader charge is not an oxidation state: in a salt it's usually smaller, and in an alloy it also counts how the atoms share the space.", "Our own script averages the atoms' charges, and gives any maximum of the density on a bond between two like atoms of a non-metal or metalloid to those atoms.", "The remaining notes are on the crystal's structure and ground state.", "The gap in r²SCAN is typically 20 to 30% too narrow, by our tests."], "structure": {"cell": {"a": 5.478, "c": 19.987}, "sites": [["Mg", "6c", 0, 0, 0.1959], ["B", "18h", 0.1059, 0.8941, 0.5361], ["B", "18h", 0.1078, 0.8922, 0.0676], ["B", "18h", 0.1562, 0.8438, 0.6827], ["N", "6c", 0, 0, 0.3004]], "relaxed_in": "r²SCAN", "starting_structure": "a measured one from the Crystallography Open Database"}, "values": {"mean_charges_e": {"Mg": 1.72, "B": 0.06, "N": -2.29}, "charges_of_unlike_sites_e": {"B1": -0.39, "B2": -0.08, "B3": 0.67}, "mean_basin_volumes_Å3": {"Mg": 5.6, "B": 7.5, "N": 13.2}}, "ground_state": {"method": "r²SCAN", "program": "our DFT code", "energy_above_hull_meV_per_atom": 0, "magnetic_order": "none"}, "run_times": {"this_property": ["Our DFT code, r²SCAN single point with Bader charges (22 atoms, 245 k-points): 21 s on 4 vCPUs (AMD EPYC)."]}}